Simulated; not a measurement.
{"defect": "interstitial H", "place": "9.2 Å from the electrode's outer plane at interface 1, in the amorphous HfO₂", "stack": "amorphous HfO₂ between Ti₃AlC(001) electrodes", "series": ["Interstitial H, in a stack of amorphous HfO₂ between Ti₃AlC(001) electrodes, by its depth", "Interstitials in the middle of the oxide, in a stack of amorphous HfO₂ between Ti₃AlC(001) electrodes, by the element", "Interstitial H in the middle of the oxide, for amorphous HfO₂ between electrodes, by the electrode"], "model": "The clean cell has 285 atoms and an area of 139 Å², with sides of 11.8 and 11.8 Å. It repeats the electrode and the oxide with no vacuum, so it's a shorted capacitor with two interfaces, whose outer planes of metal are 18.5 Å apart. The electrode is 5 atomic planes of cubic antiperovskite Ti₃AlC(001), ending in its planes of Ti and Al, as a stand-in for TiAlC. It has r²SCAN's lattice. The oxide has its exact formula, with no further oxygen for the electrode. So thin a glass lies partly in layers along the electrodes. The learned potential PET-MAD melted the oxide and cooled it over 19 ps to its bulk's density, with springs that kept the electrode whole and the layers from mixing. r²SCAN took the lowest of 3 such stacks, tried 14 local disturbances on it (none of the last round lowered it by over 0.06 eV), and relaxed its atoms and period. It is one model, and a real interface has many structures. A barrier comes from a straight line through the oxide's inner potentials, extended towards the metal, though in a glass they can bend. ", "method": "Plane-wave PAW DFT, with waves that fade out about a cutoff of 510 eV and end at 561, a shifted 2×2×1 k-mesh and 0.2 eV of Gaussian smearing, extrapolated to none. The meta-GGA r²SCAN and the screened hybrid HSE06 each relaxed all the atoms, and the meta-GGA LAK is a single point on r²SCAN's structures. Each functional's last run had a search for lower electronic states, and a free spin unless a note says otherwise. A hybrid gives the oxide the widest gap of these, and is the least suited to the metal. The learned potential PET-MAD relaxed 24 starts at this site. r²SCAN relaxed 4 of the resulting forms, and then the lowest with its ions moved as for a higher and a lower charge. HSE06 began from r²SCAN's lowest, from any near rival of another charge, and with those moves if a level lay near the Fermi level. Before r²SCAN's lowest form was chosen, another learned potential relaxed 64 distortions of the best so far, and r²SCAN relaxed 1 of the new forms that it gave. The lattice is the clean stack's. Every formation energy includes r²SCAN's step to a 4×4×1 mesh, which is +0.00 eV. The oxide's band edges are its bulk's in the same functional, lined up by the potential at its inner atoms. A glass's lie in the tails of its bands. The cell is neutral, so any charge on the defect comes from the electrodes, whose Fermi level sets it. Every value is for this cell's 7.2 × 10¹³ defects per cm², with no correction to a lone defect. Inside the oxide that density favours smaller charges, lowers a positive defect's levels and raises a negative one's. No value has vibrations or temperature.", "known_errors": "Against 10 measured barriers for electrons, in stacks with stoichiometric interfaces, HSE06 was 1.34 eV off on average (42% of their size), mostly too low. That failed our check, as it did no better between like cases than predicting no change. Against 8 measured barriers for electrons, in stacks with oxidised interfaces, HSE06 was 0.80 eV off on average (25% of their size), mostly too low. That failed our check, as it did no better between like cases than predicting no change. A defect's shift of the barrier had the measured sign in 9 of 9 cases in HSE06, as a median over sites, though 7 of those medians were under 0.1 eV. No formation energy or size of a shift was checked. Where this model's barriers differ from a real gate's, a defect inside the oxide can take another charge there, and its energy differs by about its charge times that. In r²SCAN, doubling the cell's area (at one k-point) lowered the formation energies of charged defects inside the oxide by 0.07 to 0.21 eV in HfO₂ (four cases, averaging 3.5% of their mean size) and by 0.4 to 0.5 eV in SiO₂ (three, 23%). It moved two in amorphous Al₂O₃ by −0.1 and +0.7 eV, the second of which had rebuilt the small cell's glass, and two at an interface by up to 0.06 eV. A harder search, from other random starts, agreed within 0.02 eV in 22 of 23 sampled cases, and lowered one O vacancy in a glass by 1.4 eV (23%). Both used only PET-MAD. Further starts from another learned potential lowered 5 of 50 cases by over 0.1 eV, by a median of 0.4 eV (19%) and up to 4.8, and the method says whether this case had those. No search annealed, so a lower form can still be missed, above all in a glass.", "notes": ["In HSE06 the bonding also changed over 5 Å from the defect (Hf130–O248), which is particular to this model, and the bands' shifts include that dipole.", "In r²SCAN the oxide's inner atoms hold a little charge at the Fermi level, in the tails of the electrode's states or in states of their own.", "With a free spin HSE06 makes a false magnet of this electrode (0.10 μB on its average atom), so its values here have no spin.", "In LAK the spins of far atoms differ from the clean stack's, which adds noise to that energy.", "Only places within 3 to 4 Å of one void were tried, and in a glass a search from 1 Å away has ended half an eV apart."], "conventions": "A formation energy exchanges atoms with H₂ molecules. Edges and peaks count from the Fermi level, and the near atoms' places from the defect, with z rising through the oxide from interface 1 to 2. The barrier runs from the Fermi level to the oxide's conduction edge, and HSE06's is for its own relaxed stack. The bands' shift fades towards a far electrode because the two are shorted. A peak is one in the density of Kohn–Sham states on the oxide's atoms near the defect, between −5 and +2.8 eV, and isn't a charge transition level. An orbital of both spins that lay wholly on those atoms would count as two states. The defect's charge state counts from the clean site, and is inferred from the count of electrons, the spin and the electrode's gain of Bader electrons, where those agree. Other charge states are given if they were found within 0.7 eV in r²SCAN, or 0.35 in HSE06. The electrode's gain is a tenth to four fifths of the charge, since the oxide's polarisation offsets part of it, and its outer layer can take part.", "formation_energy_eV": {"HSE06": -0.2, "LAK": -0.49, "r²SCAN": -0.32}, "inferred_charge_state": {"HSE06": "−1", "LAK": "−1", "r²SCAN": "−1"}, "electron_barrier_of_the_clean_interface_eV": {"HSE06": 1.23, "LAK": 0.94, "r²SCAN": 0.91}, "agreement_of_the_functionals": {"formation_energy": "the same sign in all, with a spread of 0.29 eV, or 86% of its mean size"}, "relaxed_structure": {"HSE06": {"bonds_angstrom": {"H286": {"Hf274": 2.03, "Hf212": 2.15}}, "new_bonds_between_host_atoms_angstrom": {"Hf130–O248": 2.5, "O136–Hf187": 2.66}, "broken_bonds_angstrom": {"O225–Hf274": 2.98}, "largest_move_of_a_host_atom_angstrom": {"within 5 Å": 0.49, "beyond": 0.19}, "near_atoms_angstrom": {"H286": [0.0, 0.0, 0.0], "Hf274": [-0.65, -1.55, 1.14], "Hf212": [1.19, 1.22, -1.31], "O127": [-0.56, 0.62, -2.29], "O258": [2.44, -0.05, -0.4], "O219": [-1.29, 0.03, 2.12], "O281": [1.11, -2.35, 0.06], "O226": [-2.7, -0.37, -0.67], "O283": [0.8, 2.72, 0.11], "O173": [0.76, -1.66, 2.55], "Hf256": [-2.34, 1.55, -1.68], "O243": [1.74, -0.38, -2.79], "O220": [-1.46, -3.2, 0.03], "O229": [2.3, 0.82, 2.53], "Hf116": [-0.17, -1.28, -3.29], "Hf158": [2.61, -1.86, -1.54], "O128": [-1.79, -2.04, -2.6]}}, "r²SCAN": {"bonds_angstrom": {"H286": {"Hf274": 2.02, "Hf212": 2.11}}, "new_bonds_between_host_atoms_angstrom": {"O136–Hf187": 2.63, "O226–Hf274": 2.82}, "broken_bonds_angstrom": {"O225–Hf274": 3.04}, "largest_move_of_a_host_atom_angstrom": {"within 5 Å": 0.51, "beyond": 0.17}}}, "other_minima_without_the_electronic_search": {"r²SCAN": [{"eV_higher": 1.45, "bonded_to": "one O"}]}, "electrons": {"HSE06": {"oxide_edges_nearest_the_defect_in_the_clean_stack_eV": {"valence": -4.47, "conduction": 1.08}, "those_edges_as_the_layer_of_defects_shifts_them_eV": {"valence": -4.27, "conduction": 1.28}, "peaks_that_it_adds_in_that_gap": [{"eV": -3.77, "state": "filled", "states_on_the_near_atoms": 1.7, "mostly_on": ["H286", "O127", "O258"]}], "bader_electrons_gained_by_the_electrode": -0.1, "bader_charges": {"H286": -0.6, "Hf274": 2.72, "Hf212": 2.72}, "their_changes_from_the_clean_stack": {"Hf274": -0.03, "Hf212": -0.02}, "shift_of_the_oxide's_bands_eV_by_distance_from_that_interface": {"4 Å": 0.08, "6 Å": 0.14, "9 Å": 0.2, "12 Å": 0.16, "15 Å": 0.06}}, "LAK": {"oxide_edges_nearest_the_defect_in_the_clean_stack_eV": {"valence": -3.8, "conduction": 0.79}, "those_edges_as_the_layer_of_defects_shifts_them_eV": {"valence": -3.58, "conduction": 1.0}, "peaks_that_it_adds_in_that_gap": [{"eV": -3.37, "state": "filled", "states_on_the_near_atoms": 1.2, "mostly_on": ["H286", "O258", "O127", "O219"]}], "bader_electrons_gained_by_the_electrode": -0.13, "bader_charges": {"H286": -0.62, "Hf274": 2.73, "Hf212": 2.73}, "their_changes_from_the_clean_stack": {"Hf274": -0.02, "Hf212": -0.02}, "spin_on_the_near_atoms_muB": 0.0, "shift_of_the_oxide's_bands_eV_by_distance_from_that_interface": {"4 Å": 0.07, "6 Å": 0.14, "9 Å": 0.21, "12 Å": 0.18, "15 Å": 0.08}}, "r²SCAN": {"oxide_edges_nearest_the_defect_in_the_clean_stack_eV": {"valence": -3.69, "conduction": 0.76}, "those_edges_as_the_layer_of_defects_shifts_them_eV": {"valence": -3.48, "conduction": 0.97}, "peaks_that_it_adds_in_that_gap": [{"eV": -3.22, "state": "filled", "states_on_the_near_atoms": 1.7, "mostly_on": ["H286", "O258", "O127", "O219"]}], "bader_electrons_gained_by_the_electrode": -0.11, "bader_charges": {"H286": -0.59, "Hf274": 2.68, "Hf212": 2.67}, "their_changes_from_the_clean_stack": {"Hf274": -0.02, "Hf212": -0.03}, "spin_on_the_near_atoms_muB": 0.0, "shift_of_the_oxide's_bands_eV_by_distance_from_that_interface": {"4 Å": 0.07, "6 Å": 0.13, "9 Å": 0.21, "12 Å": 0.17, "15 Å": 0.07}}}, "run_times": ["search of the defect's forms with the learned potential PET-MAD (286 atoms): 652 s on 16 vCPUs (AMD EPYC).", "relaxation with r²SCAN (285 atoms): 162 s on 16 vCPUs (AMD EPYC).", "single point with r²SCAN, 3 runs (285 to 286 atoms): 2,310 to 4,399 s each on 32 vCPUs (AMD EPYC, Intel Xeon).", "relaxation with r²SCAN, 8 runs (285 to 286 atoms): 889 to 1,981 s each on 32 vCPUs (AMD EPYC, Intel Xeon).", "relaxations with a learned potential, and not DFT (286 atoms): 12 s on one shared H100.", "single point with r²SCAN, 2 runs (285 to 286 atoms): 148 to 166 s each on one H200.", "single point with HSE06, 4 runs (285 to 286 atoms): 104 to 978 s each on one H200.", "relaxation with HSE06, 2 runs (285 to 286 atoms): 48 to 56 s each on one H200.", "single point with LAK, 2 runs (285 to 286 atoms): 3,011 to 3,416 s each on 32 vCPUs (AMD EPYC)."]}